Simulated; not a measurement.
{"formula": "TlErP2Se6", "space_group": "P2_1", "property": "lattice thermal conductivity", "of": {"temperature_K": 300}, "method": {"name": "the phonons' Boltzmann equation with three-phonon, four-phonon and isotope scattering, and wave-like tunnelling between branches, on forces from r²SCAN+rVV10", "program": "Our DFT code, phono3py 4.13 and FourPhonon 1.3, with our own scripts for the force constants", "known_error": "In our test of r²SCAN near 300 K on 44 crystals that are bonded in three dimensions, it lay typically 13% above single crystals' measured values and 50% above polycrystals', and one in ten was off by a factor of 2."}, "notes": ["The crystal is taken as perfectly ordered, and any mixing of its elements on one kind of site, as in a solid solution, would usually lower the conductivity, and greatly if their masses differ widely.", "The conductivity is a mean over directions, for the perfect lattice as it is at 0 K, whether or not that survives to this temperature.", "The force constants were fitted to the forces in 142 randomly displaced supercells, with Born charges found by perturbation theory in our DFT code with r²SCAN.", "The strongest bonds set the cubic forces' share, which says little of a loosely held atom.", "The carriers' medians are weighted by the heat that each mode carries, and that of the free path needn't be the product of the other two. These medians follow whichever modes still carry the heat, so more scattering can raise them.", "Branches are counted from the lowest at each wavevector.", "The phonons' mesh has 315 wavevectors, and a listed mode's share of the heat is that of all its equivalent wavevectors together. The modes nearest Γ also stand for the longer waves that the mesh misses, so their shares, and those of the lowest frequencies, depend on the mesh.", "Tunnelling between branches is in the conductivity, and is left out of the shares of the heat and of the medians.", "The 4f levels of Er, which scatter phonons and hold heat in a real crystal, are left out.", "An element's sites are numbered in the order in which the structure lists them.", "Wavevectors q are in the reciprocal axes of the conventional cell.", "The vibrations are calculated without spin–orbit coupling, which can shift them with such heavy atoms.", "Our tests of these vibrations against measurement had no crystal with a partly filled 4f shell in the core.", "The remaining notes are on the crystal's structure and ground state.", "Er is calculated as trivalent, with its 4f electrons held in the core, so their moment and levels are left out. Its PAW file is pslibrary's, regenerated with an added f projector that was set by agreement with VASP.", "The gap in r²SCAN+rVV10 is typically 20 to 30% too narrow, by our tests.", "The ground state's values with spin–orbit coupling are our DFT code's without it, plus the changes that VASP finds in r²SCAN, since our DFT code can't add it with our PAW files that hold 4f electrons in the core."], "structure": {"cell": {"a": 6.729, "b": 7.481, "c": 10.188, "beta": 90.87}, "sites": [["Tl", "2a", 0.1787, 0, 0.491], ["Er", "2a", 0.2853, 0.776, 0.9981], ["P", "2a", 0.186, 0.2858, 0.8233], ["P", "2a", 0.3142, 0.5068, 0.7028], ["Se", "2a", 0.094, 0.6905, 0.2587], ["Se", "2a", 0.1011, 0.7204, 0.7315], ["Se", "2a", 0.1248, 0.4136, 0.0157], ["Se", "2a", 0.354, 0.4113, 0.5077], ["Se", "2a", 0.4261, 0.084, 0.8309], ["Se", "2a", 0.4262, 0.0868, 0.171]], "relaxed_in": "r²SCAN+rVV10", "starting_structure": "a calculated one from the Materials Project"}, "values": {"conductivity_W_per_m_K": 0.7, "conductivity_by_axis_W_per_m_K": {"a": 0.83, "b": 0.8, "c": 0.45}, "isotopically_pure_conductivity_W_per_m_K": 0.7, "conductivity_in_100_nm_grains_W_per_m_K": 0.51, "conductivity_by_axis_within_one_100_nm_grain_W_per_m_K": {"a": 0.59, "b": 0.62, "c": 0.32}, "frequency_below_which_heat_is_carried_in_100_nm_grains_cm-1": {"50%": 24, "90%": 63}, "percent_of_heat_by_the_lowest_three_branches_in_100_nm_grains": 73, "lattice_thermal_diffusivity_mm2_per_s": 0.47, "isochoric_heat_capacity_MJ_per_m3_K": 1.49, "heat_carriers": {"median_free_path_nm": 35, "median_speed_km_per_s": 1.5, "median_lifetime_ps": 19, "percent_of_heat_capacity_that_carries_half_the_heat": 0.34}, "frequency_below_which_heat_is_carried_cm-1": {"50%": 20, "90%": 56}, "percent_of_heat_by_frequency_cm-1": {"0 to 10": 8, "10 to 20": 43, "20 to 30": 28, "30 to 40": 4, "40 to 50": 4, "50 to 60": 4, "60 to 70": 2, "70 to 80": 1, "80 to 90": 1, "over 90": 4}, "percent_of_heat_by_branch": {"1": 28, "2": 27, "3": 26, "4": 1, "5": 1, "6": 1, "7 to 60": 16}, "modes_that_carry_the_most_heat": [{"branch": 3, "at": "q = (1/9, 0, 0)", "equivalent_wavevectors": 2, "frequency_cm-1": 18, "speed_km_per_s": 2.9, "lifetime_ps": 52, "percent_of_heat": 5.9}, {"branch": 3, "at": "q = (0, 1/7, 0)", "equivalent_wavevectors": 2, "frequency_cm-1": 18, "speed_km_per_s": 2.6, "lifetime_ps": 38, "percent_of_heat": 4.2}, {"branch": 3, "at": "q = (0, 0, 1/5)", "equivalent_wavevectors": 2, "frequency_cm-1": 16, "speed_km_per_s": 2.4, "lifetime_ps": 35, "percent_of_heat": 3.4}, {"branch": 2, "at": "q = (1/9, 0, 0)", "equivalent_wavevectors": 2, "frequency_cm-1": 10, "speed_km_per_s": 1.8, "lifetime_ps": 76, "percent_of_heat": 3.2}, {"branch": 3, "at": "q = (1/9, 1/7, 0)", "equivalent_wavevectors": 4, "frequency_cm-1": 25, "speed_km_per_s": 2.5, "lifetime_ps": 18, "percent_of_heat": 3.0}, {"branch": 1, "at": "q = (1/9, 0, 0)", "equivalent_wavevectors": 2, "frequency_cm-1": 8, "speed_km_per_s": 1.6, "lifetime_ps": 78, "percent_of_heat": 2.8}, {"branch": 1, "at": "q = (0, 1/7, 0)", "equivalent_wavevectors": 2, "frequency_cm-1": 11, "speed_km_per_s": 1.7, "lifetime_ps": 58, "percent_of_heat": 2.8}, {"branch": 2, "at": "q = (1/9, 1/7, 0)", "equivalent_wavevectors": 4, "frequency_cm-1": 15, "speed_km_per_s": 1.7, "lifetime_ps": 32, "percent_of_heat": 2.6}], "heat_capacity_weighted_anharmonic_linewidth_percent_of_frequency": 2.3, "cubic_forces_at_classical_thermal_displacements_percent_of_harmonic": 17, "four_phonon_percent_of_heat_carrying_phonons_scattering": 11, "tunnelling_percent_of_conductivity": 14}, "ground_state": {"method": "r²SCAN+rVV10", "program": "our DFT code", "energy_above_hull_meV_per_atom": 0, "magnetic_order_without_4f_moments": "none"}, "notes_on_the_results": {"notes": ["The conductivity would be 11% higher without four-phonon scattering, and unchanged in the relaxation-time approximation.", "Our own correction for the longest sound waves, which phono3py's mesh samples poorly, gives 17% of the conductivity.", "The grains' walls are taken to scatter every phonon. The conductivity in grains includes 0.10 W/(m K) of tunnelling, which was calculated again with the walls' scattering added to the modes' widths. The values by axis within one grain include tunnelling.", "Tunnelling isn't calculated again for the mean values without four-phonon scattering and with one isotope of each element, but is held at 0.10 W/(m K).", "By the fitted force constants, the lowest optical mode at Γ is 34 cm⁻¹, with 76% of its kinetic energy on Tl and 20% on Se (13% on Se4); and the lowest mode of the waves that double the cell, at q = (0, 0, 1/2), is 18 cm⁻¹, moving the atoms mostly along a, with 54% of its kinetic energy on Se (11% on Se5 and 10% on Se6), 25% on Er and 14% on Tl. Under 40 cm⁻¹ the fit can be off by tens of cm⁻¹, and can hide a weak instability. A mode can be low because its atoms are heavy, so these shares needn't show which atom is held most loosely.", "A separate calculation of its harmonic spectrum, by frozen waves, found no imaginary mode at its own wavevectors."]}, "run_times": {"this_property": ["Drawing of randomly displaced supercells: 4 s on 4 vCPUs (Intel Xeon).", "Our DFT code, r²SCAN+rVV10 single point, 146 runs: from 14 s (80 atoms, 4 k-points) to 3.2 min (100 atoms, 2×2×2 k-mesh) on 16 vCPUs, summing to 2.2 h.", "Our DFT code, r²SCAN DFPT permittivity and Born charges with their ground state (20 atoms, 36 k-points, 4×4×4 k-mesh for the field's response in a reduced basis): 11 min on 16 vCPUs (Intel Xeon).", "phono3py and FourPhonon, phonon Boltzmann transport with three-phonon scattering and randomly sampled four-phonon processes, after a fit of force constants to given forces (20 atoms, 315 three-phonon q-points): 14 min on 16 vCPUs (AMD EPYC).", "Together these used 41 vCPU-hours."]}}